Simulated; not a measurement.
{"formula": "Sr2Sn", "space_group": "Pnma", "property": "lattice thermal conductivity", "of": {"temperature_K": 300}, "method": {"name": "the phonons' Boltzmann equation with three-phonon, four-phonon and isotope scattering, and wave-like tunnelling between branches, on forces from r²SCAN", "program": "The DFT code, phono3py 4.13 and FourPhonon 1.3, with our own scripts for the force constants", "known_error": "In our test of r²SCAN near 300 K on 44 crystals that are bonded in three dimensions, it lay typically 13% above single crystals' measured values and 50% above polycrystals', and one in ten was off by a factor of 2."}, "notes": ["The conductivity is a mean over directions, for the perfect lattice as it is at 0 K, whether or not that survives to this temperature.", "The force constants were fitted to the forces in 118 randomly displaced supercells, with Born charges found by perturbation theory with r²SCAN.", "The strongest bonds set the cubic forces' share, which says little of a loosely held atom.", "The carriers' medians are weighted by the heat that each mode carries, and that of the free path needn't be the product of the other two. These medians follow whichever modes still carry the heat, so more scattering can raise them.", "Branches are counted from the lowest at each wavevector.", "The phonons' mesh has 637 wavevectors, and a listed mode's share of the heat is that of all its equivalent wavevectors together. The modes nearest Γ also stand for the longer waves that the mesh misses, so their shares, and those of the lowest frequencies, depend on the mesh.", "Tunnelling between branches is in the conductivity, and is left out of the shares of the heat and of the medians.", "The grains' walls are taken to scatter every phonon. The values by axis within one grain have the bulk crystal's tunnelling.", "An element's sites are numbered in the order in which the structure lists them.", "Wavevectors q are in the reciprocal axes of the conventional cell.", "The values leave out spin–orbit coupling."], "caution": "The crystal's structure or ground state is in some doubt; see the notes after the results.", "values": {"conductivity_W_per_m_K": 1.1, "conductivity_by_axis_W_per_m_K": {"a": 1.0, "b": 1.1, "c": 1.1}, "isotopically_pure_conductivity_W_per_m_K": 1.1, "conductivity_in_100_nm_grains_W_per_m_K": 0.86, "conductivity_by_axis_within_one_100_nm_grain_W_per_m_K": {"a": 0.86, "b": 0.88, "c": 0.85}, "frequency_below_which_heat_is_carried_in_100_nm_grains_cm-1": {"50%": 41, "90%": 94}, "percent_of_heat_by_the_lowest_three_branches_in_100_nm_grains": 53, "lattice_thermal_diffusivity_mm2_per_s": 1.0, "isochoric_heat_capacity_MJ_per_m3_K": 1.06, "heat_carriers": {"median_free_path_nm": 12, "median_speed_km_per_s": 1.6, "median_lifetime_ps": 6.7, "percent_of_heat_capacity_that_carries_half_the_heat": 1.7}, "frequency_below_which_heat_is_carried_cm-1": {"50%": 35, "90%": 89}, "percent_of_heat_by_frequency_cm-1": {"0 to 20": 24, "20 to 40": 32, "40 to 60": 19, "60 to 80": 10, "80 to 100": 9, "100 to 120": 3, "over 120": 2}, "percent_of_heat_by_branch": {"1": 17, "2": 19, "3": 25, "4": 5, "5": 5, "6": 3, "7 to 36": 25}, "modes_that_carry_the_most_heat": [{"branch": 3, "at": "q = (0, 0, 1/7)", "equivalent_wavevectors": 2, "frequency_cm-1": 16, "speed_km_per_s": 3.4, "lifetime_ps": 57, "percent_of_heat": 3.4}, {"branch": 3, "at": "q = (0, 1/13, 0)", "equivalent_wavevectors": 2, "frequency_cm-1": 16, "speed_km_per_s": 3.4, "lifetime_ps": 48, "percent_of_heat": 2.8}, {"branch": 3, "at": "q = (1/7, 1/13, 1/7)", "equivalent_wavevectors": 8, "frequency_cm-1": 30, "speed_km_per_s": 3.2, "lifetime_ps": 11, "percent_of_heat": 2.0}, {"branch": 3, "at": "q = (1/7, 0, 1/7)", "equivalent_wavevectors": 4, "frequency_cm-1": 23, "speed_km_per_s": 3.0, "lifetime_ps": 21, "percent_of_heat": 1.9}, {"branch": 3, "at": "q = (0, 1/13, 1/7)", "equivalent_wavevectors": 4, "frequency_cm-1": 23, "speed_km_per_s": 3.3, "lifetime_ps": 18, "percent_of_heat": 1.8}, {"branch": 3, "at": "q = (1/7, 0, 0)", "equivalent_wavevectors": 2, "frequency_cm-1": 16, "speed_km_per_s": 2.7, "lifetime_ps": 36, "percent_of_heat": 1.6}, {"branch": 3, "at": "q = (1/7, 1/13, 0)", "equivalent_wavevectors": 4, "frequency_cm-1": 26, "speed_km_per_s": 3.4, "lifetime_ps": 14, "percent_of_heat": 1.6}, {"branch": 2, "at": "q = (0, 1/13, 0)", "equivalent_wavevectors": 2, "frequency_cm-1": 11, "speed_km_per_s": 2.3, "lifetime_ps": 50, "percent_of_heat": 1.4}], "heat_capacity_weighted_anharmonic_linewidth_percent_of_frequency": 2.0, "cubic_forces_at_classical_thermal_displacements_percent_of_harmonic": 19, "four_phonon_percent_of_heat_carrying_phonons_scattering": 9, "tunnelling_percent_of_conductivity": 12}, "structure": {"cell": {"a": 8.462, "b": 5.377, "c": 10.102}, "sites": [["Sr", "4c", 0.0205, 0.25, 0.1793], ["Sr", "4c", 0.1544, 0.25, 0.5745], ["Sn", "4c", 0.2518, 0.25, 0.8941]], "relaxed_in": "r²SCAN", "starting_structure": "a measured one from the Crystallography Open Database"}, "ground_state": {"method": "r²SCAN", "program": "dft", "energy_above_hull_meV_per_atom": 0, "magnetic_order": "none"}, "notes_on_the_results": {"notes": ["The conductivity would be 9% higher without four-phonon scattering, and unchanged in the relaxation-time approximation.", "Our own correction for the longest sound waves, which phono3py's mesh samples poorly, gives 10% of the conductivity.", "Tunnelling isn't calculated again for the mean values without four-phonon scattering, with one isotope of each element and in grains, but is held at 0.13 W/(m K).", "By the fitted force constants, the lowest optical mode at Γ is 47 cm⁻¹, moving the atoms mostly along b, with 55% of its kinetic energy on Sn and 45% on Sr (26% on Sr1 and 19% on Sr2); and the lowest mode of the waves that double the cell, at q = (0, 0, 1/2), is 29 cm⁻¹, moving the atoms mostly along b, with 59% of its kinetic energy on Sr (33% on Sr1 and 26% on Sr2) and 41% on Sn. Under 40 cm⁻¹ the fit can be off by tens of cm⁻¹, and can hide a weak instability.", "A separate calculation of its harmonic spectrum, by frozen waves, found no imaginary mode at its own wavevectors.", "The remaining notes are on the crystal's structure and ground state.", "Learned potentials relaxed some other structures of this formula and put them higher, and DFT didn't calculate them, so one may still be lower.", "At its size, the gap in r²SCAN is typically 20 to 40% too narrow, by our tests, and can be under half the real one."]}, "run_times": {"this_property": ["Drawing of randomly displaced supercells: 2 s on 4 vCPUs (Intel Xeon).", "r²SCAN single point, 120 runs: from 9 s (36 atoms, 6 k-points) to 72 s (60 atoms, 4 k-points) on 16 vCPUs, summing to 39 min.", "r²SCAN single point, 2 runs (36 atoms, 4 k-points): 23 s each on 4 vCPUs (AMD EPYC).", "r²SCAN DFPT permittivity and Born charges with their ground state (12 atoms, 90 k-points, further k-points of its own for the field's response): 91 s on 16 vCPUs (AMD EPYC).", "phono3py and FourPhonon, phonon Boltzmann transport with three-phonon scattering and randomly sampled four-phonon processes, after a fit of force constants to given forces (12 atoms, 637 three-phonon q-points): 2.2 min on 16 vCPUs (AMD EPYC).", "Together these used 11 vCPU-hours."]}}